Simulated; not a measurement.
{"formula": "MnVSbO6", "space_group": "Pbcn", "property": "lattice thermal conductivity", "of": {"temperature_K": 600}, "method": {"name": "the phonons' Boltzmann equation with three-phonon, four-phonon and isotope scattering but none by spins, and wave-like tunnelling between branches, on forces from r²SCAN+U", "program": "The DFT code, phono3py 4.13 and FourPhonon 1.3, with our own scripts for the force constants", "known_error": "In our test of r²SCAN near 300 K on 44 crystals that are bonded in three dimensions, it lay typically 13% above single crystals' measured values and 50% above polycrystals', and one in ten was off by a factor of 2. None of those was a metal or a magnet, or held hydrogen."}, "notes": ["The conductivity is a mean over directions, for the perfect lattice as it is at 0 K, whether or not that survives to this temperature.", "The force constants were fitted to the forces in 40 randomly displaced supercells, with Born charges found by perturbation theory with PBEsol+U, on the crystal as relaxed in that, with a U of 3.9 eV on Mn and 2.4 eV on V.", "The forces are those of the ferromagnetic state that was calculated, at 0 K. Heat that the spins carry is left out, and so is their scattering of phonons. That scattering would lower the lattice's part, above all where the spins are disordered. In our test at 300 K, MnF₂, MnO and MnTe, and NiO and Fe₂O₃ with a U, came out at 0.7 to 1.4 times their measured conductivities, but Cr₂O₃ at 3.4 times.", "The strongest bonds set the cubic forces' share, which says little of a loosely held atom.", "The carriers' medians are weighted by the heat that each mode carries, and that of the free path needn't be the product of the other two. These medians follow whichever modes still carry the heat, so more scattering can raise them.", "The carriers' speed along a direction is only its part that way, and the figures that name no direction are of the mean.", "Branches are counted from the lowest at each wavevector.", "The phonons' mesh has 147 wavevectors, and a listed mode's share of the heat is that of all its equivalent wavevectors together. The modes nearest Γ also stand for the longer waves that the mesh misses, so their shares, and those of the lowest frequencies, depend on the mesh.", "Tunnelling between branches is in the conductivity, and is left out of the shares of the heat and of the medians.", "The grains' walls are taken to scatter every phonon. The values by axis within one grain have the bulk crystal's tunnelling.", "An element's sites are numbered in the order in which the structure lists them.", "The heat capacity and the diffusivity too are the vibrations' alone.", "Wavevectors q are in the reciprocal axes of the conventional cell.", "The values leave out spin–orbit coupling.", "The remaining notes are on the crystal's structure and ground state.", "In our tests on oxides of divalent Mn or Ni, the gap in r²SCAN with a U was mostly too narrow, by up to 1.8 eV.", "r²SCAN+U can choose the wrong magnetic order, or give one to a crystal that really has none."], "caution": "The crystal's structure or ground state is in some doubt; see the notes after the results.", "structure": {"cell": {"a": 4.658, "b": 17.191, "c": 4.96}, "sites": [["Mn", "4c", 0, 0.0583, 0.25], ["V", "4c", 0, 0.3983, 0.25], ["Sb", "4c", 0, 0.7184, 0.25], ["O", "8d", 0.204, 0.3673, 0.5573], ["O", "8d", 0.2453, 0.2947, 0.0752], ["O", "8d", 0.2485, 0.4571, 0.1111]], "relaxed_in": "r²SCAN+U (U = 1.7 eV on Mn and 1 eV on V)", "starting_structure": "a measured one from the Crystallography Open Database"}, "values": {"conductivity_W_per_m_K": 3.9, "conductivity_by_axis_W_per_m_K": {"a": 3.9, "b": 2.3, "c": 5.6}, "isotopically_pure_conductivity_W_per_m_K": 4.0, "conductivity_in_100_nm_grains_W_per_m_K": 3.2, "conductivity_by_axis_within_one_100_nm_grain_W_per_m_K": {"a": 3.4, "b": 1.7, "c": 4.6}, "frequency_below_which_heat_is_carried_in_100_nm_grains_cm-1": {"50%": 89, "90%": 282}, "percent_of_heat_by_the_lowest_three_branches_in_100_nm_grains": 45, "lattice_thermal_diffusivity_mm2_per_s": 1.1, "isochoric_heat_capacity_MJ_per_m3_K": 3.43, "heat_carriers": {"median_free_path_nm": 16, "median_speed_km_per_s": 3.2, "median_lifetime_ps": 4.4, "percent_of_heat_capacity_that_carries_half_the_heat": 0.72}, "heat_carriers_along_the_best_direction": {"median_speed_km_per_s": 3.0, "median_lifetime_ps": 4.1, "percent_of_heat_capacity_that_carries_half_the_heat": 0.48}, "heat_carriers_along_the_worst_direction": {"median_speed_km_per_s": 3.1, "median_lifetime_ps": 11, "percent_of_heat_capacity_that_carries_half_the_heat": 0.1}, "frequency_below_which_heat_is_carried_cm-1": {"50%": 79, "90%": 234}, "percent_of_heat_by_frequency_cm-1": {"0 to 50": 26, "50 to 100": 39, "100 to 150": 17, "150 to 200": 5, "200 to 250": 4, "250 to 300": 2, "300 to 350": 1, "350 to 400": 1, "400 to 450": 0, "over 450": 5}, "percent_of_heat_by_branch": {"1": 19, "2": 21, "3": 12, "4": 5, "5": 13, "6": 3, "7 to 108": 28}, "modes_that_carry_the_most_heat": [{"branch": 5, "at": "q = (0, 0, 1/7)", "equivalent_wavevectors": 2, "frequency_cm-1": 71, "speed_km_per_s": 7.2, "lifetime_ps": 9.9, "percent_of_heat": 4.8}, {"branch": 2, "at": "q = (0, 1/3, 0)", "equivalent_wavevectors": 2, "frequency_cm-1": 24, "speed_km_per_s": 3.5, "lifetime_ps": 58, "percent_of_heat": 4.0}, {"branch": 5, "at": "q = (0, 1/3, 1/7)", "equivalent_wavevectors": 4, "frequency_cm-1": 81, "speed_km_per_s": 6.6, "lifetime_ps": 6.2, "percent_of_heat": 4.0}, {"branch": 3, "at": "q = (1/7, 0, 0)", "equivalent_wavevectors": 2, "frequency_cm-1": 63, "speed_km_per_s": 5.8, "lifetime_ps": 9.8, "percent_of_heat": 3.4}, {"branch": 1, "at": "q = (0, 0, 1/7)", "equivalent_wavevectors": 2, "frequency_cm-1": 37, "speed_km_per_s": 3.8, "lifetime_ps": 24, "percent_of_heat": 3.2}, {"branch": 3, "at": "q = (0, 1/3, 0)", "equivalent_wavevectors": 2, "frequency_cm-1": 39, "speed_km_per_s": 6.0, "lifetime_ps": 14, "percent_of_heat": 2.8}, {"branch": 2, "at": "q = (1/7, 1/3, 1/7)", "equivalent_wavevectors": 8, "frequency_cm-1": 54, "speed_km_per_s": 3.2, "lifetime_ps": 9.4, "percent_of_heat": 2.5}, {"branch": 1, "at": "q = (1/7, 0, 1/7)", "equivalent_wavevectors": 4, "frequency_cm-1": 49, "speed_km_per_s": 3.2, "lifetime_ps": 14, "percent_of_heat": 2.1}], "heat_capacity_weighted_anharmonic_linewidth_percent_of_frequency": 2.8, "cubic_forces_at_classical_thermal_displacements_percent_of_harmonic": 20, "four_phonon_percent_of_heat_carrying_phonons_scattering": 7, "tunnelling_percent_of_conductivity": 18}, "ground_state": {"method": "r²SCAN+U", "program": "dft", "energy_above_hull_meV_per_atom": 0, "magnetic_order": "ferromagnetic", "kind_of_order_is_decided_in_this_method": false}, "notes_on_the_results": {"notes": ["The conductivity would be 7% higher without four-phonon scattering, and unchanged in the relaxation-time approximation.", "Our own correction for the longest sound waves, which phono3py's mesh samples poorly, gives 14% of the conductivity.", "Tunnelling isn't calculated again for the mean values without four-phonon scattering, with one isotope of each element and in grains, but is held at 0.73 W/(m K).", "By the fitted force constants, the lowest optical mode at Γ is 52 cm⁻¹, moving the atoms mostly along a, with 61% of its kinetic energy on Sb and 26% on O (15% on O2); and the lowest mode of the waves that double the cell, at q = (0, 1/2, 0), is 30 cm⁻¹, moving the atoms mostly along a, with 44% of its kinetic energy on Sb, 29% on O (12% on O2), 14% on Mn and 13% on V. Under 40 cm⁻¹ the fit can be off by tens of cm⁻¹, and can hide a weak instability.", "A separate calculation of its harmonic spectrum, by frozen waves, found no imaginary mode at its own wavevectors.", "The remaining notes are on the crystal's structure and ground state.", "The magnetic order is undecided, since the lowest states are too close to rank with confidence."]}, "run_times": {"this_property": ["Drawing of randomly displaced supercells: 3 s on 4 vCPUs (AMD EPYC).", "r²SCAN+U single point, 21 runs (spin-polarised): from 51 s (180 atoms, 3 k-points) to 8.3 min (180 atoms, 18 k-points) on 16 vCPUs, summing to 37 min.", "r²SCAN+U single point, 6 runs (spin-polarised): from 5 s (144 atoms, 6 k-points) to 12 s (180 atoms, 18 k-points) on one H100 GPU, summing to 37 s.", "r²SCAN+U single point, 17 runs (spin-polarised): from 98 s (108 atoms, 6 k-points) to 5.6 min (144 atoms, 4 k-points) on 4 vCPUs, summing to 50 min.", "PBEsol+U single point, 2 runs (36 atoms, spin-polarised): 21 s (24 k-points) and 82 s (112 k-points) on 4 vCPUs (Intel Xeon 6975P-C).", "PBEsol+U relaxation (36 atoms, 24 k-points, spin-polarised, 6 steps): 48 s on 4 vCPUs (Intel Xeon 6975P-C).", "PBEsol+U single point with band energies, 2 runs (36 atoms, 112 k-points, spin-polarised): 76 s (bands at 14 k-points) and 1.8 min (bands at 58 k-points) on 4 vCPUs.", "PBEsol+U DFPT permittivity and Born charges with their ground state (36 atoms, 40 k-points, 160-point k-mesh for the field's response in a reduced basis, spin-polarised): 5.1 min on one H100 GPU.", "phono3py and FourPhonon, phonon Boltzmann transport with three-phonon scattering and randomly sampled four-phonon processes, after a fit of force constants to given forces (36 atoms, 147 three-phonon q-points): 9.1 min on 16 vCPUs (Intel Xeon).", "Together these used 16 vCPU-hours and 5.7 min of an H100."]}}